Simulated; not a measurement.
{"formula": "TiVCo2", "space_group": "P4/mmm", "property": "Bader charges", "method": {"name": "r²SCAN, with Bader's analysis of the density", "program": "our DFT code", "known_error": "In our tests on over 100 crystals, our DFT code's and VASP's mean charges of an element differed by 0.01 e in the median, and by about 0.3 e at most, in perchlorates, where our DFT code's match a calculation with all the electrons."}, "notes": ["A Bader charge is not an oxidation state: in a salt it's usually smaller, and in an alloy it also counts how the atoms share the space.", "Our own script averages the atoms' charges, and gives any maximum of the density on a bond between two like atoms of a non-metal or metalloid to those atoms.", "Electrons between the atoms, as in an electride, count as an atom's unless the density has a maximum there.", "The remaining notes are on the crystal's structure and ground state.", "r²SCAN puts the magnetic metals Cr, Fe and Co too low in energy beside many of their compounds, so one that has been made can seem unstable, most of all where that element is among its competing phases.", "r²SCAN can give a metal moments that are too large, or that the real one lacks, and can choose the wrong order."], "caution": "The crystal's structure or ground state is in some doubt; see the notes after the results.", "values": {"mean_charges_e": {"Ti": 1.33, "V": 0.88, "Co": -1.1}, "mean_basin_volumes_Å3": {"Ti": 9.6, "V": 10.6, "Co": 15.3}}, "structure": {"cell": {"a": 2.948, "c": 5.836}, "sites": [["Ti", "1a", 0, 0, 0], ["V", "1b", 0, 0, 0.5], ["Co", "2h", 0.5, 0.5, 0.2546]], "relaxed_in": "r²SCAN", "starting_structure": "a calculated one from the Alexandria database"}, "ground_state": {"method": "r²SCAN", "program": "our DFT code", "energy_above_hull_meV_per_atom": 10, "magnetic_order": "ferromagnetic"}, "notes_on_the_results": {"notes": ["The remaining notes are on the crystal's structure and ground state.", "The crystal's relaxation moved far from the starting structure."]}, "run_times": {"this_property": ["Our DFT code, r²SCAN single point with Bader charges (4 atoms, 3,872 k-points, spin-polarised): 41 s on 4 vCPUs (AMD EPYC)."]}}